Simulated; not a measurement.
{"reaction": "B(NHMe)3 → BH(NHMe)2 + HN=CH2", "what": "β-Hydride elimination from NHMe in tris(methylamino)borane, in the gas", "ligands": {"NHMe": "methylamido"}, "about": "Each species is calculated as one uncharged molecule in vacuum, in its lowest form found, whatever its form in a real solid, liquid or vapour. Molecules are chosen to fill series, and some have never been made.", "series": ["β-Hydride elimination from NHMe in M(NHMe)3, in the gas", "β-Hydride elimination from X in BX3, in the gas", "β-Hydride elimination from NHMe in B(NHMe)Z2, in the gas"], "method": {"program": "The DFT code, in Gaussian basis sets, with all electrons and scalar relativity (X2C).", "structures": "Shapes, conformers and spins were searched with the learned potential OrbMol-v2. The lowest few of each spin were then relaxed in PBE0-D3(BJ), which also gave the harmonic vibrations. That used x2c-TZVPPall on C and H, and the energies' basis on other atoms.", "energies": "Single points on those structures, each with a search for lower electronic states, in x2c-TZVPPall (quadruple zeta from K on) with added diffuse functions, and with no counterpoise correction. Open shells are unrestricted, and so is a singlet where that lowers it. Each species has the spin that is lowest in ωB97M-V, which is the main method. ωB97M(2) is a double hybrid.", "CCSD(T)": "On restricted Hartree–Fock orbitals, in x2c-TZVPPall, plus MP2's change on going to x2c-QZVPPall with added diffuse functions. Hf to Hg instead have cc-pwCVTZ-PP and cc-pwCVQZ-PP, with core potentials. The valence is correlated, with any shells just under it, and the rest is frozen. It isn't extrapolated to a complete basis.", "thermal_terms": "An ideal gas at 1 bar, of rigid rotors with PBE0-D3(BJ)'s unscaled harmonic vibrations. The entropy of modes under about 100 cm⁻¹ is damped by Grimme's formula. Only one conformer counts, so entropies and free energies of floppy molecules are rough. All the methods share these terms, and the spin–orbit shift.", "charges_and_bond_orders": "Intrinsic charges and spin populations come from the DFT code's own form of intrinsic atomic orbitals, and bond orders are Wiberg–Mayer indices in similar orbitals.", "spin_orbit_coupling": "Only degenerate radicals' first-order lowering is counted, from their PBE0 orbitals, or for a free atom from the DFT code's built-in PBE atom."}, "check_against_measurements": "This kind of step is unchecked, as the check had no such case. On 16 measured enthalpies of reductive elimination (of H2, CH4, SiH4 or a halogen, mostly from groups 13 and 14), ωB97M-V is off by a mean of 11 kJ/mol (3.7%), and passes the marks that were set beforehand.", "check_of_the_search": "Of 139 random reactions that were searched again, with 2.5 times the effort and other random starts, 0 of 263 species and 2 of 32 saddles came out over 4 kJ/mol lower. The largest fall in a barrier was 41 kJ/mol (13%). The reaction enthalpies moved by a mean of 0.1 kJ/mol (0.04%). That leaves out 1 whose repeat hadn't ended.", "products_less_reactants": {"enthalpy_at_298_K_kJ_per_mol": {"ωB97M-V": 176.4, "PBE0-D3(BJ)": 188.3, "r²SCAN-D4": 181.5, "ωB97M(2)": 174.8, "CCSD(T)": 169.9}, "agreement": "The 5 values agree on its sign. They span 18 kJ/mol, or 10% of ωB97M-V's.", "its_parts_kJ_per_mol": {"ωB97M-V electronic energy": 189.8, "spin–orbit shift": 0.0, "PBE0-D3(BJ) zero-point energy": -15.4, "heating to 298 K": 1.9}, "PBE0-D3(BJ)_entropy_at_298_K_J_per_mol_K": 168, "ωB97M-V_Gibbs_energy_at_1_bar_kJ_per_mol": {"298 K": 126, "500 K": 92, "700 K": 59}, "D3(BJ)_dispersion's_part_of_PBE0's_value_kJ_per_mol": 9.2}, "barrier": {"path": "One step, in the reactant's spin, in which a hydrogen moves from the ligand's β carbon to the centre, through a four-membered ring. No other mechanism was searched, and one may be faster.", "search": "It's the lowest found in 32 tries with the learned potential OrbMol-v2, refined in PBE0-D3(BJ). Only the potential's own saddle, which lies close by, was followed downhill to both sides.", "check_against_measurements": "This reaction counts as unchecked, as the check had too few cases like it. A check on 9 measured activation energies (of β-hydride elimination from alkyls of B, Al and Ga, and of the decay of SiH4, Si2H6 and GeH4) missed its marks, as only 5 gave a saddle in PBE0. With ωB97M-V added for such saddles, 9 of the same cases give one, and ωB97M-V is off by a mean of 10 kJ/mol (6.3%), and most on Si2H6, whose saddle lies under its products. Its changes between like molecules are 83% off, and too few are clear for a verdict.", "from_the_separate_reactants_to_the_saddle_without_tunnelling": {"enthalpy_at_298_K_kJ_per_mol": {"ωB97M-V": 317.0, "PBE0-D3(BJ)": 316.8, "r²SCAN-D4": 309.7, "ωB97M(2)": 319.0, "CCSD(T)": 317.2}, "agreement": "The 5 values agree on its sign. They span 9 kJ/mol, or 3% of ωB97M-V's.", "its_parts_kJ_per_mol": {"ωB97M-V electronic energy": 330.4, "spin–orbit shift": 0.0, "PBE0-D3(BJ) zero-point energy": -10.2, "heating to 298 K": -3.3}, "PBE0-D3(BJ)_entropy_at_298_K_J_per_mol_K": -15, "ωB97M-V_Gibbs_energy_at_1_bar_kJ_per_mol": {"298 K": 321, "500 K": 324, "700 K": 327}, "D3(BJ)_dispersion's_part_of_PBE0's_value_kJ_per_mol": -2.8}, "saddle_in_PBE0-D3(BJ)": {"imaginary_wavenumber_cm⁻¹": 403, "breaking": [{"bond": "C–H", "length_Å": 1.882, "order": 0.12}, {"bond": "B–N", "length_Å": 1.76, "order": 0.54}], "forming": [{"bond": "B–H", "length_Å": 1.267, "order": 0.75}], "moving_hydrogen's_intrinsic_charge_e": 0.01, "centre's_intrinsic_charge_e": 0.22, "atoms_Å": "B 0.000 0.000 0.000; C -0.950 2.186 0.725; N -0.417 1.372 -0.343; H -0.222 2.240 1.539; H -1.891 1.813 1.160; H -1.128 3.209 0.383; H -0.973 1.432 -1.182; C 1.858 -0.261 -0.707; N 0.828 -0.589 -1.437; H 2.550 -0.988 -0.281; H 2.135 0.788 -0.663; H 0.904 0.040 0.887; H 0.688 -1.595 -1.421; C -2.054 -1.376 -0.429; N -0.845 -1.170 0.338; H -2.791 -0.565 -0.330; H -2.542 -2.309 -0.138; H -1.813 -1.456 -1.492; H -0.991 -1.303 1.324"}}, "rates": {"method": "Transition-state theory for this one path, with no tunnelling or recrossing. It's capped where the step or its reverse would outrun the collisions of hard spheres 5 Å across. It's the forward rate alone, in the high-pressure limit, so a small molecule at a reactor's pressure can be far slower, and a surface far faster. The rates aren't checked against measurements, and an error of 10 kJ/mol changes one 8-fold at 300 °C. The methods share their entropies, whose error can be tenfold too, and isn't in the spread.", "200 °C": {"log10_of_the_rate_per_s": {"ωB97M-V": -22.7, "PBE0-D3(BJ)": -22.7, "r²SCAN-D4": -21.9, "ωB97M(2)": -23.0, "CCSD(T)": -22.8}, "spread_across_methods_in_powers_of_ten": 1.0, "in_ωB97M-V": {"set_by": "the saddle", "ΔH_kJ_per_mol": 316, "log10_of_the_prefactor_of_exp(−ΔH/RT)_per_s": 12.1}}, "300 °C": {"log10_of_the_rate_per_s": {"ωB97M-V": -16.5, "PBE0-D3(BJ)": -16.5, "r²SCAN-D4": -15.9, "ωB97M(2)": -16.7, "CCSD(T)": -16.6}, "spread_across_methods_in_powers_of_ten": 0.8, "in_ωB97M-V": {"set_by": "the saddle", "ΔH_kJ_per_mol": 315, "log10_of_the_prefactor_of_exp(−ΔH/RT)_per_s": 12.2}}, "400 °C": {"log10_of_the_rate_per_s": {"ωB97M-V": -12.2, "PBE0-D3(BJ)": -12.2, "r²SCAN-D4": -11.6, "ωB97M(2)": -12.3, "CCSD(T)": -12.2}, "spread_across_methods_in_powers_of_ten": 0.7, "in_ωB97M-V": {"set_by": "the saddle", "ΔH_kJ_per_mol": 315, "log10_of_the_prefactor_of_exp(−ΔH/RT)_per_s": 12.2}}}, "species": [{"species": "B(NHMe)3", "name": "tris(methylamino)borane", "formula": "C3H12BN3", "spin": "singlet", "starts_relaxed": {"by the learned potential": 32, "by DFT, until clearly higher": 1}, "in_PBE0-D3(BJ)": {"bonds_to_the_centre": [{"ligand": "NHMe", "count": 3, "distances_Å": {"B–N": 1.428}, "bond_order": 1.14, "relaxed_force_constant_N_per_m": 539, "ligand's_intrinsic_charge_e": -0.13}], "angles_degrees": {"N–B–N": [120]}, "centre's_charge_e": {"intrinsic": 0.4, "Bader": 2.26}, "dipole_moment_D": 0.48, "highest_filled_level_eV": -6.07, "orbital_gap_eV": 5.89, "zero_point_energy_kJ_per_mol": 444.6, "entropy_at_298_K_J_per_mol_K": 403, "strongest_harmonic_infrared_bands_[cm⁻¹,km/mol]": [[355, 133], [1318, 187], [1557, 674], [2985, 295], [3063, 106]], "atoms_Å": "B 0.000 0.000 0.000; C -1.600 1.958 0.272; N -0.319 1.391 -0.051; H -1.785 2.041 1.352; H -2.404 1.353 -0.157; H -1.699 2.959 -0.153; H 0.423 2.058 -0.153; C 2.347 0.394 -0.898; N 1.293 -0.451 -0.405; H 3.089 -0.192 -1.443; H 1.948 1.129 -1.602; H 2.877 0.943 -0.108; H 1.573 -1.389 -0.186; C -0.806 -2.370 0.449; N -0.988 -0.944 0.415; H -0.289 -2.710 -0.452; H -1.770 -2.883 0.471; H -0.229 -2.720 1.317; H -1.815 -0.614 0.877"}}, {"species": "BH(NHMe)2", "name": "bis(methylamino)borane", "formula": "C2H9BN2", "spin": "singlet", "starts_relaxed": {"by the learned potential": 32, "by DFT, until clearly higher": 2}, "in_PBE0-D3(BJ)": {"bonds_to_the_centre": [{"ligand": "H", "count": 1, "distances_Å": {"B–H": 1.199}, "bond_order": 0.96, "relaxed_force_constant_N_per_m": 364, "ligand's_intrinsic_charge_e": -0.01}, {"ligand": "NHMe", "count": 2, "distances_Å": {"B–N": 1.411}, "bond_order": 1.25, "relaxed_force_constant_N_per_m": 606, "ligand's_intrinsic_charge_e": -0.09}], "angles_degrees": {"H–B–N": [119], "N–B–N": [122]}, "centre's_charge_e": {"intrinsic": 0.18, "Bader": 2.12}, "dipole_moment_D": 1.26, "highest_filled_level_eV": -6.29, "orbital_gap_eV": 6.12, "zero_point_energy_kJ_per_mol": 324.0, "entropy_at_298_K_J_per_mol_K": 344, "strongest_harmonic_infrared_bands_[cm⁻¹,km/mol]": [[431, 94], [1344, 103], [1582, 349], [2594, 138], [3018, 93]], "atoms_Å": "B 0.000 0.000 0.000; H -0.902 0.462 -0.640; C 0.800 -1.921 1.448; N -0.186 -1.240 0.647; H 1.112 -1.319 2.309; H 1.698 -2.167 0.870; H 0.398 -2.856 1.837; H -1.067 -1.708 0.557; C 1.485 1.979 -0.544; N 1.213 0.711 0.083; H 2.316 1.918 -1.254; H 1.725 2.758 0.187; H 0.601 2.300 -1.094; H 1.981 0.338 0.615"}}, {"species": "HN=CH2", "name": "methanimine", "formula": "CH3N", "smiles": "C=N", "spin": "singlet"}], "run_times": ["search over shapes, conformers and spins, with the learned potential OrbMol-v2, 3 runs (5 to 19 atoms): 16 to 107 s each on 4 vCPUs (AMD EPYC).", "PBE0-D3(BJ) relaxations and vibrations, in the DFT code (19 atoms): 70 s on 8 vCPUs (AMD EPYC).", "single points in four functionals, with PBE0's charges and bond orders, in the DFT code, 2 runs (19 atoms): 71 to 82 s each on 8 vCPUs (AMD EPYC).", "PBE0-D3(BJ) relaxations and vibrations, in the DFT code, 2 runs (5 to 14 atoms): 31 to 63 s each on 4 vCPUs (AMD EPYC).", "single points in four functionals, with PBE0's charges and bond orders, in the DFT code, 2 runs (5 to 14 atoms): 21 to 56 s each on 4 vCPUs (AMD EPYC).", "CCSD(T) in a triple-zeta basis, and MP2 in a quadruple-zeta one, in the DFT code, 3 runs (14 to 19 atoms): 33 to 191 s each on 16 vCPUs (AMD EPYC).", "CCSD(T) in a triple-zeta basis, and MP2 in a quadruple-zeta one, in the DFT code (5 atoms): 10 s on 4 vCPUs (AMD EPYC).", "search for the saddle point, with the learned potential OrbMol-v2 (19 atoms): 367 s on 4 vCPUs (AMD EPYC).", "PBE0-D3(BJ) saddle search and vibrations, in the DFT code (19 atoms): 94 s on 8 vCPUs (AMD EPYC)."]}